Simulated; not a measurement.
{"formula": "LuNi2B2C", "space_group": "I4/mmm", "property": "sound speeds, the Debye temperature, and rough estimates of the thermal conductivity", "method": {"name": "Christoffel's equation for sound, starting from the crystal as relaxed in optB86b-vdW", "program": "VASP 6.6.1", "run_in": "optB86b-vdW", "by_quantity": ["Debye temperature, longitudinal speed of sound, transverse speed of sound: optB86b-vdW, from the elastic constants"], "in_general": "The elastic constants, from strained cells in the ground state's own method, give the speeds and the Debye temperature. Cahill's model gives the conductivity of a glass, and Slack's formula a rough one for the crystal, with no scattering calculated and the anharmonicity guessed from Poisson's ratio. In our test on 51 measured crystals, with r²SCAN's elastic constants, Slack's was typically off by a factor of 2.6, either way. The ground state's own program gives the stresses. Our own scripts fit the elastic constants to them, and apply the published formulas."}, "structure": {"cell": {"a": 3.453, "c": 10.525}, "sites": [["Lu", "2a", 0, 0, 0], ["Ni", "4d", 0, 0.5, 0.25], ["B", "4e", 0, 0, 0.3585], ["C", "2b", 0, 0, 0.5]], "relaxed_in": "optB86b-vdW", "starting_structure": "a calculated one from the Materials Project"}, "values": {"longitudinal_sound_speed_of_a_polycrystal_in_km/s": 5.88, "shear_sound_speed_of_a_polycrystal_in_km/s": 2.96, "Debye_mean_of_the_sound_speeds_in_km/s": 3.27, "highest_sound_speed_in_any_direction_in_km/s": 6.58, "lowest_sound_speed_in_any_direction_in_km/s": 2.56, "acoustic_impedance_of_a_polycrystal_in_MRayl": 50.7, "Debye_temperature_from_the_elastic_constants_in_K": 446, "least_lattice_thermal_conductivity_at_300_K_by_Cahill's_model_in_W/(m_K)": 1.16, "lattice_thermal_conductivity_at_300_K_by_Slack's_formula_in_W/(m_K)": null}, "notes_on_the_results": {"notes": ["Sound, from the elastic constants by VASP's optB86b-vdW: in a polycrystal 5.88 km/s lengthwise and 2.96 in shear, from a bulk modulus of 197 GPa, a shear modulus of 75.8 GPa and a density of 8.63 g/cm³. Its acoustic impedance is 50.7 MRayl.", "The three waves' speeds in km/s are 5.74, 4.12 and 2.56 along a; 6.03, 2.56 and 2.56 along c. Over all directions they range from 2.56 to 6.58.", "Debye temperature: 446 K, from a mean speed of 3.27 km/s, which is over the single crystal's directions and weights the slowest waves most.", "Cahill's model gives 1.16 W/(m K) at 300 K for the conductivity that its lattice would have as a glass, which is roughly the least that it could have.", "In optB86b-vdW it is a metal, whose electrons carry and scatter heat, so Slack's estimate is left out."]}, "run_times": {"this_calculation": ["The learned potential PET-OMat, finite-difference Hessian to precondition DFT's relaxation, 4 runs (6 atoms): 8 to 9 s each on 4 vCPUs (Intel Xeon), summing to 33 s.", "VASP, optB86b-vdW relaxation in a fixed cell for the elastic constants, 4 runs (6 atoms, 20×20×20 k-mesh, 3 steps): 34 min to 1.7 h each on 16 vCPUs, summing to 4.2 h.", "Together these used 67 vCPU-hours."]}}